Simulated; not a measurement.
{"title": "A matched pair for the selective deposition of HfO₂: HfCl₄, with SiH₃(nBu) as the inhibitor, on Cu(111) and on SiO₂", "precursor": "HfCl₄ [hafnium tetrachloride]", "inhibitor": "SiH₃(nBu) [butylsilane]", "series": ["Selective deposition: HfCl₄ [hafnium tetrachloride], after each inhibitor, on two surfaces. The first is bare Cu(111), and the second is amorphous SiO₂ with 4.1 OH per nm²"], "method": "Plane-wave PAW DFT, on periodic slabs. Learned potentials quenched any glass and proposed the poses and paths, and r²SCAN+rVV10 refined the lowest, so it gives the structures, bond lengths and charges. The other functionals' energies are single points on those structures, with hybrids only where the slab has a gap. A lower pose or path may exist, and only a few sorts of first reaction were searched. On a layer those were up to three sorts at what is left of the surface, and one attack on the inhibitor.", "known_errors": "Such calculations failed our test of whether they predict a measured selectivity. A kinetic rule, which we fixed beforehand, turned their energies into a call of growth on one surface, on the other, or with no selectivity. It was right for 22 of 50 published cases (44%), where always saying “no selectivity” is right for 25. Of the 25 selective cases it got 6 and had 3 backwards, and it called 9 of the other 25 selective. Where all the functionals agreed it was right for 19 of 38. On 24 further cases it got 11, as does that same guess. This tests the slabs, the energies and that rule together, and says nothing of any one energy's accuracy. The simpler comparisons of rates that are given here weren't tested themselves, and neither they nor the methods' agreement should be read as a forecast of whether or where a film grows. Each surface is one small, ideal patch, which is taken to stay as it is. A rate is that of the most reactive site that was found, however scarce, so a face with few such sites can seem as reactive as one with many. Steps, grain boundaries, dirt, later reactions, the precursor's decomposition in the gas and the growth of nuclei are left out, so a ratio of first steps' rates isn't a film's selectivity. This method's transition states missed our check against measurements: r²SCAN+rVV10 put 18 of 19, mostly of small molecules on silicon and metals, lower against the gas than experiments do, and was off by 0.38 eV on average (76% of their mean size, or 3.7 decades in a rate at 250 °C), and rev-vdW-DF2 by 0.30 eV (59%). A second check judged r²SCAN+rVV10's mean errors by pass marks that we fixed beforehand. Its measurements are mostly of small molecules, and its desorptions mostly of weakly bound ones, near 200 K. The 55 free-energy barriers to desorption from metals were 22% off, mostly too high, which passes, but is no better than guessing one value for all (rev-vdW-DF2 was 30% off, mostly too low, and misses). Without Au and Ag r²SCAN+rVV10's error is 32%, which would miss. The 31 on bare oxides and graphite were 18% off, which passes (rev-vdW-DF2 was 29% off, and misses). The 20 prefactors of desorption were 1.5 decades off, mostly too high, which only just passes, but is no better than guessing one value for all. The 16 free-energy barriers to a first reaction on metals were 26% off, mostly too low, which misses (rev-vdW-DF2 was 26% off, mostly too low, and misses). The 14 free-energy barriers to a layer's decomposition on metals were 51% off, mostly too high, which misses, and is no better than guessing one value for all (rev-vdW-DF2 was 50% off, and misses). The worst was four times too high, in a perfect layer that left its fragments no free site, and 3 more layers gave no value. The 10 chances that a precursor reacts at a collision were 4.2 decades off, too high in 8, which misses, and is no better than guessing one value for all (rev-vdW-DF2 was 4.0 decades off, too high in 8, and misses). About half of those references are our estimates from the dose that saturates a face, whereas the calculation is for its best site. The 12 chances that H₂ or CH₄ reacts at a collision with a metal were 1.6 decades off, too high in 12, which passes (rev-vdW-DF2 was 1.0 decades off, too high in 10, and passes). The 43 full layers' densities were 27% off, which misses. On metals the outcome was right for 42 of 43 molecules that react on heating, and 18 of 27 that leave whole, which misses. Another 5 of its slowest cases hadn't ended. No rate was checked for a precursor of Mo, Ru or Hf, on a native oxide, or for any precursor on a layer. The SiO₂ slab isn't in its lowest form. The values here count from the slab as it was prepared, unless they say otherwise.", "definitions": "Energies are electronic ones, in eV, with no zero-point term. A binding energy, a top and a reaction energy count from the surface and the molecule apart, and are negative where they lie lower. A reaction's top is its highest saddle, or what stands in for one, and its products may lie higher still. Its barrier is that top above the whole molecule's bound state, as it's given. No barrier was searched between that state and the gas or a path's start, so the desorption barrier is taken as the binding's size. A reaction's values are those of the site where its path was followed, and its product may lie lower at another. A table of the fastest reaction's rates takes each method's own fastest at each temperature. But on a layer each reaction's way in from the gas was followed too, and gives the top where it's the harder step. A layer's loss counts from the intact layer, with any co-reactant apart. It's that of one of the better-held molecules, so a weaker one may go sooner, and the last ones later. A method that has no value for it is given r²SCAN+rVV10's in the fates. Those and the uptakes are a freshly dosed layer's, before any co-reactant. A star marks what is bound to the surface, and ·H a molecule or ligand that has taken up a hydrogen.", "rates": {"about": "Rates are by transition-state theory, from each named method's energies on r²SCAN+rVV10's structures, with a value for each temperature. The spread is the range of the methods' logarithms. rev-vdW-DF2 and optB88-vdW are close kin, so their agreement shows little. Gases are ideal, with their translation, rigid rotation, symmetry number and spin. Calculated vibrations are r²SCAN+rVV10's harmonic ones, of the whole molecule and of the surface's light atoms that it engages. A small imaginary one counts as real, and any under 50 cm⁻¹ is raised to that. Vibrations from the clean face are r²SCAN+rVV10's harmonic ones for the same sort of state without the inhibitor, so they leave out any entropy that crowding takes. Estimated vibrations come from a rule of ours, which turns a gas's rigid motions into soft vibrations and is fitted to calculated ones, so their prefactors are only typical ones. On 919 calculated states, most of them outside that fit, it misses the free energy's thermal part by 12% on average (about 13-fold in a rate at 280 °C), and by far more with bulky ligands, so it's shifted to match a like calculated state where there is one. Every site is taken to cover 0.2 nm², to match the calculated one, to ignore its neighbours and to trap each molecule that strikes it while it's empty. Desorption follows from that by detailed balance. “At once” marks a constant over kT/h, about 10¹³ s⁻¹, where this theory fails and no spread is given. A reaction's rate is how fast an unreacted site is converted for good, if that were its only reaction. A product can fall back until its by-product leaves, or until a further step uses it up, which is assumed to take a second. Only the time that a site spends unreacted is counted, so a rate can exceed that step's. A reaction with no barrier, whose product lies below the bound molecule, is taken straight from the gas, with no wait as that molecule, so its rate is an upper limit. An H atom that splits off an arriving molecule on a metal is assumed not to return. The rate includes the wait for a molecule, so it can't exceed the collisions, and methods that all reach that limit may still differ on the barrier. Tunnelling, other conformers and a weakly bound molecule's free gliding are left out, so the spread isn't the whole error. These are single steps on an ideal face, and not rates of growth.", "celsius": [150, 250, 350], "pressures_Pa": {"precursor": 10, "inhibitor": 100}}, "surfaces": {"Cu(111)": {"is": "bare Cu(111)", "work_function_eV": {"r²SCAN+rVV10": 4.93}}, "SiO₂": {"is": "amorphous SiO₂ with 4.1 OH per nm²", "note": "This is one patch of 1.5 nm² of one glass, whose sites differ from each other and from other patches'. It has strained small rings, and hollows about 5 Å deep.", "slab's_band_edges_from_the_vacuum_eV": {"r²SCAN+rVV10": {"highest_filled": -8.15, "lowest_empty": -1.93}, "HSE06-D3(BJ)": {"highest_filled": -9.09, "lowest_empty": -1.75}}}}, "precursor_on_the_clean_surfaces": {"Cu(111)": {"cell": "0.88 nm², 64 atoms before the gas, 4×4 k-points and 510 eV", "whole_molecule": {"held_by": "4 bonds between its Hf and the face's Cu and 3 bonds between its Cl and the face's Cu", "shortest_distances_Å": {"its Hf to the face's Cu": 2.51, "its Cl to the face's Cu": 2.43}, "its_most_stretched_bond": "Hf–Cl, by 8%", "bader_charge_of_the_bound_molecule_e": -0.3, "binding_energy_eV": {"r²SCAN+rVV10": -1.24, "rev-vdW-DF2": -0.72, "optB88-vdW": -0.78, "spread": "0.52 eV (42%)"}, "vibrations": "calculated", "desorption": {"log10_prefactor_per_second_at_250_C": 16.5, "log10_rate_constant_per_second": {"r²SCAN+rVV10": [3.0, 5.6, 7.4], "rev-vdW-DF2": [9.2, 10.6, 11.6], "optB88-vdW": [8.5, 10.1, 11.1], "spread": [6.2, 5.0, 4.2]}}}, "fastest_reaction_by_r²SCAN+rVV10_at_250_C": {"equation": "HfCl₄ → HfCl₃* + Cl*", "doubts": ["Some of these results are doubtful; see the notes after them."], "sort": "scission of its Hf–Cl bond", "lengths_at_its_top_Å": {"Hf–Cl, parting": 2.95}, "bader_charge_of_the_gas's_atoms_at_its_end_e": -0.21, "reaction_energy_eV": {"r²SCAN+rVV10": -1.19, "rev-vdW-DF2": -0.71, "optB88-vdW": -0.77, "spread": "0.48 eV (40%)"}, "vibrations": "calculated", "log10_prefactor_per_second_at_250_C": 12.8, "notes_on_the_results": {"doubts": ["By r²SCAN+rVV10 at 250 °C its product mostly falls back, so its rate rests on the assumed further step, and would be higher if that is quicker, as when its parts move apart on the metal or one of them desorbs."]}}}, "SiO₂": {"cell": "1.45 nm², 101 atoms before the gas, 1×1 k-points and 540 eV", "whole_molecule": {"held_by": "2 bonds between its Hf and the face's O and 2 hydrogen bonds between its Cl and the face's H", "shortest_distances_Å": {"its Hf to the face's O": 2.32, "its Cl to the face's H": 2.36}, "its_most_stretched_bond": "Hf–Cl, by 6%", "bader_charge_of_the_bound_molecule_e": -0.04, "binding_energy_eV": {"r²SCAN+rVV10": -1.32, "rev-vdW-DF2": -1.03, "optB88-vdW": -1.28, "HSE06-D3(BJ)": -1.36, "ωB97M-V": -1.44, "spread": "0.41 eV (31%)"}, "vibrations": "calculated", "desorption": {"log10_prefactor_per_second_at_250_C": 17.4, "log10_rate_constant_per_second": {"r²SCAN+rVV10": [3.0, 5.7, 7.6], "rev-vdW-DF2": [6.4, 8.5, 9.9], "optB88-vdW": [3.5, 6.2, 8.0], "HSE06-D3(BJ)": [2.5, 5.4, 7.3], "ωB97M-V": [1.6, 4.6, 6.7], "spread": [4.8, 3.9, 3.2]}}}, "fastest_reaction_by_r²SCAN+rVV10_at_250_C": {"equation": "O–H* + HfCl₄ → O–HfCl₃* + HCl", "sort": "exchange of its Cl with the face's O–H", "lengths_at_its_top_Å": {"O–H, parting": 1.39, "H–Cl, forming": 1.43, "Hf–O, forming": 2.1}, "reaction_energy_with_the_by_product_in_the_gas_eV": {"r²SCAN+rVV10": -0.56, "rev-vdW-DF2": -0.43, "optB88-vdW": -0.59, "HSE06-D3(BJ)": -0.66, "ωB97M-V": -0.67, "spread": "0.24 eV (43%)"}, "desorption_barrier_of_the_by_product_eV": {"r²SCAN+rVV10": 0.5, "rev-vdW-DF2": 0.4, "optB88-vdW": 0.49, "HSE06-D3(BJ)": 0.43, "ωB97M-V": 0.49, "spread": "0.10 eV (20%)"}, "vibrations": "calculated", "log10_prefactor_per_second_at_250_C": 12.5}}}, "inhibitor_on_the_clean_surfaces": {"Cu(111)": {"cell": "0.88 nm², 64 atoms before the gas, 4×4 k-points and 510 eV", "whole_molecule": {"held_by": "2 bonds between its Si and the face's Cu and 2 bonds between its H and the face's Cu", "shortest_distances_Å": {"its Si to the face's Cu": 2.36, "its H to the face's Cu": 1.6}, "its_most_stretched_bond": "Si–H, by 14%", "bader_charge_of_the_bound_molecule_e": -0.08, "binding_energy_eV": {"r²SCAN+rVV10": -0.98, "rev-vdW-DF2": -0.52, "optB88-vdW": -0.47, "spread": "0.51 eV (52%)"}, "vibrations": "calculated", "desorption": {"log10_prefactor_per_second_at_250_C": 18.0, "log10_rate_constant_per_second": {"r²SCAN+rVV10": [6.2, 8.5, 10.0], "rev-vdW-DF2": [11.6, 12.9, "at once"], "optB88-vdW": [12.3, "at once", "at once"], "spread": [6.1, null, null]}}}, "fastest_reaction_by_r²SCAN+rVV10_at_250_C": {"equation": "SiH₃(nBu) → SiH₂(nBu)* + H*", "doubts": ["Some of these results are doubtful; see the notes after them."], "sort": "scission of its Si–H bond", "bader_charge_of_the_gas's_atoms_at_its_end_e": -0.29, "reaction_energy_eV": {"r²SCAN+rVV10": -1.54, "rev-vdW-DF2": -0.99, "optB88-vdW": -0.9, "spread": "0.64 eV (42%)"}, "vibrations": "calculated", "notes_on_the_results": {"doubts": ["No barrier was found on the path to its product. By r²SCAN+rVV10 at 250 °C its H could return within a second, so its rate holds only if that H is carried off.", "Its reaction energy is that of a lower form of the product, to which no way was calculated."]}}, "other_reactions": [{"equation": "SiH₃(nBu) → C₄H₁₁Si* + H*, by C–H scission", "doubts": ["Some of these results are doubtful; see the notes after them."], "r²SCAN+rVV10": {"reaction_energy_eV": -0.41}, "notes_on_the_results": {"doubts": ["Its reaction energy is that of a lower form of the product, to which no way was calculated."]}}]}, "SiO₂": {"cell": "1.45 nm², 101 atoms before the gas, 1×1 k-points and 540 eV", "whole_molecule": {"held_by": "1 dihydrogen bond between its H and the face's H", "shortest_distances_Å": {"its H to the face's H": 1.78}, "bader_charge_of_the_bound_molecule_e": 0.04, "binding_energy_eV": {"r²SCAN+rVV10": -0.71, "rev-vdW-DF2": -0.67, "optB88-vdW": -0.94, "HSE06-D3(BJ)": -0.83, "ωB97M-V": -0.77, "spread": "0.27 eV (38%)"}, "vibrations": "calculated", "desorption": {"log10_prefactor_per_second_at_250_C": 17.3, "log10_rate_constant_per_second": {"r²SCAN+rVV10": [10.2, 11.6, 12.5], "rev-vdW-DF2": [10.6, 11.9, 12.8], "optB88-vdW": [7.4, 9.3, 10.6], "HSE06-D3(BJ)": [8.7, 10.4, 11.5], "ωB97M-V": [9.5, 11.0, 12.0], "spread": [3.2, 2.6, 2.2]}}}, "fastest_reaction_by_r²SCAN+rVV10_at_250_C": {"equation": "O–H* + SiH₃(nBu) → O–SiH₂(nBu)* + H₂", "sort": "exchange of its H with the face's O–H", "lengths_at_its_top_Å": {"O–H, parting": 1.18, "Si–H, parting": 1.71, "H–H, forming": 1.04, "Si–O, forming": 1.85}, "reaction_energy_with_the_by_product_in_the_gas_eV": {"r²SCAN+rVV10": -1.33, "rev-vdW-DF2": -1.31, "optB88-vdW": -1.63, "HSE06-D3(BJ)": -1.35, "ωB97M-V": -1.4, "spread": "0.32 eV (24%)"}, "desorption_barrier_of_the_by_product_eV": {"r²SCAN+rVV10": 0.03, "rev-vdW-DF2": 0.04, "optB88-vdW": 0.05, "HSE06-D3(BJ)": 0.05, "ωB97M-V": 0.04, "spread": "0.02 eV"}, "vibrations": "calculated", "log10_prefactor_per_second_at_250_C": 11.2}}}, "inhibitor_layers": {"Cu(111)": {"form": "a layer of SiC₄H₁₁ from SiH₃(nBu), held by Si–Cu bonds (SiH₃(nBu) → SiC₄H₁₁* + ½ H₂)", "molecules_in_the_cell": 9, "molecules_per_nm2": 6.1, "height_Å": 8.2, "bonds_to_the_face": {"Si–Cu": {"for_each_molecule": 3.0, "mean_Å": 2.4}}, "share_of_the_face_hidden_from_above": 1.0, "widest_opening_from_above_Å": 0.0, "widest_opening_with_one_missing_Å": 2.9, "energy_of_adding_the_first_eV": {"r²SCAN+rVV10": -1.2, "rev-vdW-DF2": -0.78, "optB88-vdW": -0.72, "spread": "0.48 eV (40%)"}, "loss_by_heat": {"equation": "SiC₄H₁₁* → C₄H₉* + SiH* + H*", "doubts": ["Some of these results are doubtful; see the notes after them."], "reaction_energy_eV": {"r²SCAN+rVV10": 1.53, "rev-vdW-DF2": 1.49, "optB88-vdW": 1.67, "spread": "0.18 eV (12%)"}, "vibrations": "calculated and estimated", "log10_rate_of_crossing_its_top_per_molecule_per_second": {"r²SCAN+rVV10": [-13.7, -8.6, -5.2], "rev-vdW-DF2": [-11.2, -6.6, -3.5], "optB88-vdW": [-11.5, -6.8, -3.7], "spread": [2.5, 2.0, 1.7]}, "notes_on_the_results": {"doubts": ["By r²SCAN+rVV10 at 250 °C its product mostly falls back, so its rate of crossing is an upper limit on its decomposing by this path.", "A stretch of its way has no located saddle, and a higher one may lie there.", "Bonds other than its own changed too, and the energies include that.", "In SiC₄H₁₁* → C₄H₉* + SiH* + H* nothing was followed to the gas. Its products lie where the path ended, which may be far above their lowest places. So the molecule may decompose nearly as fast as it crosses that top.", "At the top of SiC₄H₁₁* → C₄H₉* + SiH* + H* one of the face's Cu atoms is pulled 2.1 Å out of it. The top's energy includes that, so it isn't the reaction's on a flat face."]}}, "notes_on_the_results": {"doubts": ["With one more molecule, other bonds changed as DFT relaxed it, so a denser layer of further products may form."]}}, "SiO₂": {"no_layer": "No layer was built, since by r²SCAN+rVV10 the whole molecule leaves within a second even at 100 °C, and no reaction that was found would leave a lasting product within an hour at 1 kPa and up to 400 °C."}}, "precursor_on_a_full_layer": {"Cu(111)": {"whole_molecule": {"held_by": "no bond or hydrogen bond, going by distances", "shortest_distances_Å": {"its Hf to an inhibitor's H": 2.88}, "height_of_its_Hf_above_the_undisturbed_layer's_highest_heavy_atom_Å": 3.7, "bader_charge_of_the_bound_molecule_e": 0.0, "binding_energy_eV": {"r²SCAN+rVV10": -0.3, "rev-vdW-DF2": -0.3, "optB88-vdW": -0.45, "spread": "0.15 eV (50%)"}, "vibrations": "estimated", "desorption": {"log10_rate_constant_per_second": {"r²SCAN+rVV10": ["at once", "at once", "at once"], "rev-vdW-DF2": ["at once", "at once", "at once"], "optB88-vdW": [12.5, "at once", "at once"]}}}}}, "precursor_on_a_layer_with_one_molecule_missing": {"Cu(111)": {"not_searched": ["The products of scission of its Hf–Cl bond didn't keep their bonds as DFT relaxed them."], "whole_molecule": {"held_by": "no bond or hydrogen bond, going by distances", "shortest_distances_Å": {"its Hf to an inhibitor's H": 3.31}, "height_of_its_Hf_above_the_undisturbed_layer's_highest_heavy_atom_Å": 1.4, "bader_charge_of_the_bound_molecule_e": 0.01, "binding_energy_eV": {"r²SCAN+rVV10": -0.48, "rev-vdW-DF2": -0.4, "optB88-vdW": -0.65, "spread": "0.25 eV (52%)"}, "vibrations": "estimated", "desorption": {"log10_prefactor_per_second_at_250_C": 16.5, "log10_rate_constant_per_second": {"r²SCAN+rVV10": [12.1, 13.0, "at once"], "rev-vdW-DF2": ["at once", "at once", "at once"], "optB88-vdW": [10.1, 11.3, 12.1]}}}}}, "comparison": {"about": "These are calculated steps on ideal slabs, and no forecast of whether or where a film grows, even where the methods agree. A rule that we built on such steps called 22 of 50 published cases of selective deposition rightly (44%), where always saying “no selectivity” gets 25. What follows comes from the same states as the rates above. The precursor's uptake is how often an empty site gains it for at least a second. Where the bound molecule stays that long, every collision is assumed to count, less any that a calculated saddle before that state turns back. Otherwise it's the collisions times the chance of its likeliest reaction that leaves its central atom there. It has a range where a product can fall back or carry that atom off, or where the whole molecule, if it ignored its neighbours, would fill most sites but leaves within a second, as the further step that uses that state up takes a second or no time. Where r²SCAN+rVV10 has a by-product leave within that second, its calculated exit is the further step, and gives no range. By our own criterion the inhibitor stays where a lone molecule takes the layer's form within 100 s at 100 Pa, and then can't return to the gas within a second. A form that loses an H to a metal, or an acidic one to a bare metallic nitride's N or a metal's adsorbed O (whose hop to the metal is assumed), stays instead unless it's over 0.2 eV uphill in free energy, with that H adsorbed or gone as H₂ at 0.1 Pa, and always where we lack the H's energy. The layer is then taken to be complete, unless heat removes one of its molecules, or takes one over the top of a scission on a metal (other than a β hydrogen's), within a second, which may only thin it, and the precursor then has no rate. Nor has it where a form that wouldn't last crosses such a top, or loses one of two fragments other than H, sooner than it returns to the gas. Otherwise, where no form stays the surface is taken to be clean, though a few molecules may still break there, and where only another form does, whose layer wasn't calculated, the precursor has no rate. A layer is full by our own cut-off on what a further molecule gains, and a missing molecule's site is as it was before the inhibitor came. Further bonds, cross-links and reactions of a molecule's leftover ligands are left out, and only a few sorts of loss were searched. A form that has given off a by-product is assumed not to return, though on a hydroxylated oxide it might, by taking a neighbouring OH's proton.", "the_inhibitor's_fate": {"Cu(111)": {"r²SCAN+rVV10": ["stays", "stays", "stays"], "rev-vdW-DF2": ["stays", "stays", "stays but may not fill its layer"], "optB88-vdW": ["stays", "stays", "stays but may not fill its layer"]}, "SiO₂": {"r²SCAN+rVV10": ["reacts too slowly to stay", "reacts too slowly to stay", "reacts too slowly to stay"], "rev-vdW-DF2": ["reacts too slowly to stay", "reacts too slowly to stay", "reacts too slowly to stay"], "optB88-vdW": ["reacts too slowly to stay", "reacts too slowly to stay", "reacts too slowly to stay"], "HSE06-D3(BJ)": ["reacts too slowly to stay", "reacts too slowly to stay", "reacts too slowly to stay"], "ωB97M-V": ["reacts too slowly to stay", "reacts too slowly to stay", "reacts too slowly to stay"]}}, "log10_of_the_precursor's_uptake_on_Cu(111)_over_that_on_SiO₂": {"without the inhibitor": {"r²SCAN+rVV10": ["-3.0 to 0.0", "-5.5 to 0.0", "-7.1 to 0.0"], "rev-vdW-DF2": ["-8.7 to 0.1", "-9.8 to 0.4", "-10.1 to 0.9"], "optB88-vdW": ["-8.1 to 0.0", "-9.6 to 0.0", "-10.5 to 0.0"], "spread": [5.7, 4.3, 3.4]}}, "at_250_C": {"the inhibitor": "By r²SCAN+rVV10, on Cu(111) the inhibitor stays, and on SiO₂ it reacts too slowly to stay. On Cu(111) the layer's form lasts only if the H that it loses is carried off. On Cu(111) each of its molecules keeps a reactive group on its Si, whose further reactions are left out. On Cu(111) no rate is given for the layer's loss by H₂O.", "without the inhibitor": "By r²SCAN+rVV10, on Cu(111) the precursor is taken up by reacting (HfCl₄ → HfCl₃* + Cl*), at about 10^-1 s⁻¹, or at about 10^4 s⁻¹ if that product, which can fall back, is used up at once. On SiO₂ the precursor is taken up by reacting (O–H* + HfCl₄ → O–HfCl₃* + HCl), at about 10^4 s⁻¹. Its calculated uptake is left undecided between the two by all 3 methods."}}, "run_times": {"about": "Measured hours of all the calculations that this pair draws on, most of which other records share. A card is a GPU.", "programs": ["dft", "dft", "PET-MAD-S 1.6.0", "dft-python", "simple-dftd3 1.7"], "r²SCAN+rVV10": {"core_hours": 982.59}, "rev-vdW-DF2": {"core_hours": 217.05}, "optB88-vdW": {"core_hours": 185.48}, "HSE06-D3(BJ)": {"core_hours": 4.43, "card_hours": 0.03}, "ωB97M-V": {"core_hours": 17.94, "card_hours": 0.06}, "searches, and other runs": {"core_hours": 644.54, "card_hours": 0.14}}}